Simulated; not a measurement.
{"material": "amorphous Si₅₆H₃₄C₁₀ at 2.097 g/cm³", "nominal_atomic_percent": {"C": 10.0, "H": 34.0, "Si": 56.0}, "how_its_cells_were_made": "Learned potentials (NEPs) cooled 6 melts of about 130 atoms (starting temperature 2800 to 3200 K) at 6.1 to 28 K/ps, at the stated density. Of several coolings of each, the amorphous one of lowest energy was annealed by the learned potential PET-MAD. The amorphous ones were 6 from NEP89. VASP, in r²SCAN+rVV10 without spin, then relaxed each glass's atoms at 0 K. Springs hindered gas molecules from forming while it was hot. The density is an input. So fast a quench leaves far more dangling bonds than a real film has, and the composition may really crystallise or unmix.", "caution": "Some of these results are doubtful; see the notes after them.", "remarks": ["Some of these results are doubtful; see the notes after them."], "cells": 6, "density": {"method": "It's an input.", "g_per_cm3": 2.1}, "pressure": {"method": "The static pressure at that density, in r²SCAN+rVV10 by our DFT code.", "known_error": "It was within 1.5 GPa of VASP's in 19 films. It depends on the quench, and isn't a prediction of a deposited film's stress.", "gpa": 3.1}, "thermal_conductivity": {"method": "Calculated by the harmonic theory of Allen and Feldman, in r²SCAN+rVV10 without spin, by our plane-wave PAW DFT code. That relaxed each cell's atoms again at its volume, to 0.003 eV/Å, and found its force constants by perturbation theory, at 500 eV and the k-point (¼, ¼, ¼). They were interpolated to 4×4×4 wavevectors. The long-ranged forces of the Born charges are left out in every cell, where the filled and empty levels at that k-point, which may be a defect's, lie within 0.5 eV, and the levels there are smeared by 0.05 eV. A mode's diffusivity sums its couplings to the others by the heat flux, and we gave that sum's delta function a Gaussian's standard deviation of 1.1 to 1.2 meV, which is four spacings of the lower half of the modes. The modes have Bose–Einstein statistics, and the structure is frozen at every temperature. Anharmonicity, the long free paths of sound waves, any electrons' heat and a film's interfaces are left out.", "known_error": "It failed its check, and can read far too low. For 17 films of silicon nitride, silicon and carbon at room temperature, it gave a median 0.7 of the measured value, and 0.4 to 1.0 for eight in ten. It told them apart no better than one constant does. Hydrogenated silicon came out at a third of the measured value, and a bulk diamond-like carbon at under a tenth. Three carbon films read 0.8 to 1.5 at room temperature, and 0.4 to 0.9 at 100 K.", "numerical_tests": "In tests on ten networks' cells, more k-points moved the value at 300 K by 1% or less, and the Born charges' forces by up to 3%. Twice the atoms raised silicon's by 11%. VASP's force constants, with our own sum, agreed within about 1% in one cell.", "cautions": ["Some of these results are doubtful; see the notes after them."], "at_300_k_w_per_m_k": 0.574, "its_standard_error_over_the_cells": 0.01, "by_cell_at_300_k_w_per_m_k": {"1": 0.563, "2": 0.585, "3": 0.535, "4": 0.61, "5": 0.549, "6": 0.603}, "thermal_diffusivity_at_300_k_mm2_per_s": 0.317, "by_temperature_w_per_m_k": {"100 K": 0.356, "150 K": 0.458, "200 K": 0.516, "250 K": 0.552, "300 K": 0.574, "400 K": 0.599, "500 K": 0.612, "600 K": 0.62}, "notes_on_the_results": {"cautions": ["In cell 4, halving or doubling the Gaussian changes the value at 100 K by 13%."]}}, "minimum_thermal_conductivity": {"method": "Cahill and Pohl's formula, for comparison, with the speeds of sound from Voigt's averages of VASP's r²SCAN+rVV10 elastic constants. For those a learned potential proposed how the ions follow a strain.", "known_error": "For 17 films, the value at 300 K was a median 0.75 of the measured one, and 0.55 to 1.5 for eight in ten. It told them apart no better than one constant does.", "longitudinal_and_transverse_speeds_km_per_s": [7.12, 3.98], "at_300_k_w_per_m_k": 1.2, "at_high_temperature_w_per_m_k": 1.5}, "thermodynamics": {"method": "Our harmonic sums over the same r²SCAN+rVV10 modes of our DFT code, at constant volume.", "known_error": "They weren't checked against measurements. They leave out anharmonicity, expansion, the glass transition and the configurational entropy.", "heat_capacity_j_per_g_k": {"100 K": 0.342, "150 K": 0.525, "200 K": 0.669, "250 K": 0.779, "300 K": 0.863, "400 K": 0.982, "500 K": 1.06, "600 K": 1.12}, "vibrational_entropy_at_300_k_j_per_k_and_mole_of_atoms": 14.9, "zero_point_energy_mev_per_atom": 139.0}, "vibrations": {"method": "Our sums over the same harmonic r²SCAN+rVV10 modes and Allen–Feldman diffusivities of our DFT code, with the cells pooled. A participation ratio is 1 where all atoms share a mode's energy equally.", "known_error": "They weren't checked against measurements. In four cells of various glasses, VASP's wavenumbers agreed within about 5 cm⁻¹ (root mean square). So small a cell describes the lowest band poorly, and overstates a localised mode's participation ratio.", "columns": ["per cent of the modes", "their mean diffusivity in mm²/s", "per cent of the conductivity at 300 K", "their mean participation ratio at Γ"], "by_wavenumber_per_cm": {"0 to 200": [23.1, 0.557, 65.8, 0.39], "200 to 400": [20.9, 0.282, 26.4, 0.32], "400 to 600": [22.1, 0.094, 7.4, 0.18], "600 to 800": [9.0, 0.016, 0.3, 0.05], "800 to 1000": [3.2, 0.007, 0.0, 0.05], "1000 to 1200": [2.0, 0.003, 0.0, 0.04], "1200 to 1400": [3.7, 0.004, 0.0, 0.04], "1400 to 1600": [4.6, 0.009, 0.0, 0.05], "1800 to 2000": [0.1, 0.0, 0.0, 0.01], "2000 to 2200": [1.9, 0.002, 0.0, 0.01], "2200 to 2400": [1.2, 0.001, 0.0, 0.01], "2800 to 3000": [1.0, 0.001, 0.0, 0.02], "3000 to 3200": [6.9, 0.002, 0.0, 0.02]}}, "notes_on_the_results": {"caution": ["Some or all of this glass's cells have partly unmixed, into domains about as wide as a cell. So the values can depend on the cell's size, and needn't be a uniform glass's."], "remarks": ["The cells together hold free molecules, which a real film might lose: 2 C2H6, 2 C3H8, 6 CH4."]}, "run_times": ["r²SCAN+rVV10 relaxation, perturbation theory and Allen–Feldman sums in our DFT code, 6 runs (129 to 130 atoms): 1,434 to 1,783 s each on 16 vCPUs (AMD EPYC)."]}